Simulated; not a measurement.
{"property": "XPS core-level shifts at a defect", "host": "zinc-blende InP", "formula": "InP", "space_group": "F-43m", "defect": "Cd on a site of In next to Sn on a site of In", "symbol": "Cd_In–Sn_In(0)", "charge": 0, "series": ["Core-level shifts of Sn in zinc-blende InP", "Core-level shifts of Cd in zinc-blende InP", "Core-level shifts of the host's atoms around a guest on a site of In next to Sn on a site of In in zinc-blende InP"], "method": "Every value is calculated by DFT, and not measured, in the plane-wave PAW program VASP 6.6.1. The cell has 216 sites, on a lattice from r²SCAN in our DFT code, with one mean-value k-point, a cutoff of 320 eV and the PAW files Cd, In, P_GW and Sn_d. The start is the lowest state of this charge in an earlier search of many sites, shapes and spins, in r²SCAN and HSE06. Its relaxation is in the meta-GGA r²SCAN, as a closed shell. That state's bonds, charges and core levels are used to choose at most three atoms, within 5.5 Å of the defect. On that structure, r²SCAN, the screened hybrid HSE06 and the GGA PBEsol give each one's binding energy as the difference of two total energies (ΔSCF), without and with a whole core hole. Its electron leaves the cell, the valence electrons relax, and the atoms and the other core electrons are held. The hole has no spin, and there is no spin–orbit coupling. Such an energy holds a constant of the PAW file, so only its shift is given, from a reference in the same supercell. Our own code aligns each cell with the perfect one by its far atoms' core levels, and takes out the potential of a charged defect's images, as Kumagai and Oba's point charges (Phys. Rev. B 89, 195205) in the crystal's calculated static permittivity. Bader charges are from critic2, with the smooth valence density summed in the whole density's basins, so they can differ from all-electron ones. The warm-ups start from neutral atoms' density, which in a charged cell draws a harmless warning from VASP's mixer (BRMIX).", "definitions": "A positive shift is to a higher binding energy. It's that between two peaks of one sample, with one Fermi level, in the limit of few defects. A defect that moves the Fermi level also moves all the peaks together, which isn't counted. A charged defect's own potential is counted, with no screening by free carriers or by a nearby defect of the other sign. The initial-state part is from the Kohn–Sham core level in the ground state, and the screening part is the rest, which is negative where the electrons screen the hole better than at the reference. The final state is the one that an SCF with a closed shell reached, and there are no satellites, widths or intensities. Few atoms lie beside a dilute defect, so a shift doesn't show that its peak could be seen. A small v is a vacancy.", "lab_check": "This method missed its lab check, whose mark was a mean miss of 25%. On 36 shifts of a host's atom with one or two known bonds changed, r²SCAN's mean miss was 0.63 eV, or 56% of the measured shifts' mean size (59% in HSE06 and 52% in PBEsol). Of the 34 that were measured at 0.3 eV or more, it gave 33 the right sign and 1 almost no shift, but it gave the smaller shift of Si–H in silicon the wrong sign. All are lines of O, C, Si, Ge or As, so no metal's line was checked, and none was measured at a lone defect in a bulk crystal. They are of the same bond at a surface, at an interface or in a film, where its strain, screening and charge differ. Our shift was too large in 13 of the 14 where our defect was charged (mostly O–H), and too small in 15 of the 22 where it was neutral. On 6 shifts between two forms of a guest, mostly in heavily doped or implanted samples, r²SCAN's mean miss was 2.55 eV (89%), with every sign right. Most of that miss is from two shifts in SiO₂ between forms of opposite charge, which it made about 2.5 times too large.", "known_error": "In our tests in r²SCAN, a cell about twice as large moved 35 shifts at 16 charged defects by a mean 0.02 eV (1.5% of their mean size) and at most 0.08, and 12 shifts at 6 neutral ones by a mean 0.04 eV (6%) and at most 0.15, at a deep defect in silicon. A cutoff of 600 eV with harder PAW files for the light elements moved 20 shifts by a mean 0.01 eV (0.7%). Like atoms' core levels in the perfect cells differ by up to 0.04 eV, and mostly by under 0.01, so a shift of under 0.1 eV means little. Searching 61 defects again, with three times the random moves, found a lower state at 7 of their 183 stable charges (4%).", "notes": ["With one k-point, atoms that should be alike beside a deep defect in silicon can differ in their places and shifts, and the most shifted of them is the one given. This host's narrow gap probably gives it the same error.", "In our tests on a few gas molecules, the frozen core of this PAW file for P made P 2p shifts about 8% larger than all-electron ΔSCF's in PySCF."], "lines": [{"line": "Sn 3d", "atom": "Sn1", "which": "the defect's own Sn", "neighbours_in_r²SCAN": "4 P at 2.50 to 2.53 Å", "Bader_charge_in_r²SCAN_e": 1.01, "against": "the line of Sn_In(+1) in the same crystal", "shift_eV": {"r²SCAN": -0.29, "HSE06": -0.3, "PBEsol": -0.27}, "agreement_between_methods": "The three methods agree on the sign. They span 0.03 eV, or 10% of their mean size.", "parts_in_r²SCAN_eV": {"initial_state": -0.29, "screening": 0.0}, "alignment_and_images_included_in_r²SCAN_eV": -0.19, "reference_sites_in_r²SCAN": [{"neighbours": "4 P at 2.53 Å", "Bader_charge_e": 1.01}]}, {"line": "Cd 3d", "atom": "Cd2", "which": "the defect's own Cd", "neighbours_in_r²SCAN": "4 P at 2.54 to 2.58 Å", "Bader_charge_in_r²SCAN_e": 0.6, "against": "the line of Cd_In(-1) in the same crystal", "shift_eV": {"r²SCAN": 0.3, "HSE06": 0.3, "PBEsol": 0.28}, "agreement_between_methods": "The three methods agree on the sign. They span 0.02 eV, or 7% of their mean size.", "parts_in_r²SCAN_eV": {"initial_state": 0.3, "screening": 0.0}, "alignment_and_images_included_in_r²SCAN_eV": 0.19, "reference_sites_in_r²SCAN": [{"neighbours": "4 P at 2.55 Å", "Bader_charge_e": 0.6}]}, {"line": "P 2p", "atom": "P3", "which": "the P whose bonds the defect changes most, or one of several such, which is on or near a site of its own, 2.5 Å from the nearest part of the defect", "neighbours_in_r²SCAN": "1 Sn at 2.50 Å, 2 In at 2.57 Å and 1 Cd at 2.58 Å", "Bader_charge_in_r²SCAN_e": -0.81, "against": "the line of P in the perfect crystal", "shift_eV": {"r²SCAN": 0.13, "HSE06": 0.12, "PBEsol": 0.12}, "agreement_between_methods": "The three methods agree on the sign. They span 0.01 eV, or 8% of their mean size.", "parts_in_r²SCAN_eV": {"initial_state": 0.13, "screening": 0.0}, "alignment_and_images_included_in_r²SCAN_eV": 0.0, "reference_sites_in_r²SCAN": [{"neighbours": "4 In at 2.56 Å", "Bader_charge_e": -0.82}]}], "structure_in_r²SCAN": {"shape": "One Sn lies on a 4-fold site of In, with 4 P at 2.50 to 2.53 Å. One Cd lies on a 4-fold site of In, with 4 P at 2.54 to 2.58 Å. Those two atoms are 4.18 Å apart.", "largest_force_eV_per_Å": 0.02, "triplet_above_the_closed_shell_at_this_structure_and_k_point_eV": 1.65, "nearest_and_most_shifted_atoms": {"columns": "atom, x, y and z (Å from the defect's middle), Bader charge (e), and initial-state shift (eV; Cd 3d, In 3d, P 2p and Sn 3d) from its own site in the perfect crystal, or for one of the defect's own atoms from its reference. The initial-state shifts of In are rough here, with the d shell frozen, which has moved them by up to 0.6 eV, or more than their size", "rows": ["Sn1 1.478 -1.477 -0.026 +1.01 -0.29", "Cd2 -1.478 1.478 0.026 +0.60 +0.30", "P3 0.023 -0.023 -1.446 -0.81 +0.13", "P4 2.956 -2.956 -1.454 -0.83 +0.41", "P5 2.934 -0.030 1.459 -0.82 +0.38", "P6 0.030 -2.935 1.458 -0.82 +0.38", "P7 -2.948 -0.002 1.469 -0.81 -0.31", "P8 0.001 2.948 1.470 -0.81 -0.31", "P9 -2.929 2.928 -1.469 -0.81 -0.31", "In10 -1.504 -1.445 2.949 +0.82 +0.00", "In11 1.502 1.450 -2.946 +0.82 +0.03", "In12 1.444 1.505 2.952 +0.82 +0.00", "In13 -1.449 -1.500 -2.947 +0.82 +0.03", "In14 -4.403 4.404 -0.024 +0.82 -0.12", "In15 -4.415 1.446 2.948 +0.82 -0.13", "In16 -1.448 4.416 2.947 +0.82 -0.13", "In17 4.440 -1.507 2.957 +0.82 +0.14", "In18 1.507 -4.441 2.957 +0.82 +0.14"]}, "references": {"Cd_In(-1)": "One Cd lies on a 4-fold site of In, with 4 P at 2.55 Å.", "Sn_In(+1)": "One Sn lies on a 4-fold site of In, with 4 P at 2.53 Å."}, "primitive_cell_Å": ["2.9534 -2.9534 0.0000", "-2.9534 0.0000 -2.9533", "2.9534 2.9534 0.0000"], "supercell_matrix": [[-3, -6, -3], [-3, 0, 3], [-3, 0, -3]], "nearest_image_Å": 17.7}, "run_times": ["r²SCAN relaxation in VASP, with core levels and a triplet's single point, 3 runs (216 atoms): 741 to 994 s each on 16 vCPUs (AMD EPYC).", "r²SCAN relaxation of the perfect cell in VASP, with core levels (216 atoms): 286 s on 16 vCPUs (Intel Xeon).", "r²SCAN single point in VASP, and its Bader charges in critic2, 4 runs (216 atoms): 283 to 547 s each on 16 vCPUs (AMD EPYC, Intel Xeon).", "r²SCAN single points without a core hole and with each, in VASP, from a semilocal warm-up, 4 runs (216 atoms): 763 to 1,573 s each on 16 vCPUs (AMD EPYC, Intel Xeon).", "HSE06 single point without a core hole, in VASP, from a semilocal warm-up, 4 runs (216 atoms): 1,740 to 2,194 s each on 16 vCPUs (AMD EPYC, Intel Xeon).", "HSE06 single point with a core hole, in VASP, from a semilocal warm-up, 6 runs (216 atoms): 1,462 to 2,841 s each on 16 vCPUs (AMD EPYC).", "PBEsol single points without a core hole and with each, in VASP, from a semilocal warm-up, 4 runs (216 atoms): 291 to 818 s each on 16 vCPUs (AMD EPYC, Intel Xeon).", "PBEsol single point without a core hole, in VASP, from a semilocal warm-up (216 atoms): 126 s on 16 vCPUs (Intel Xeon)."]}